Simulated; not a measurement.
{"formula": "Nd2Tl", "space_group": "P6_3/mmc", "property": "optical response and colour of a metal", "method": {"name": "r²SCAN", "program": "our DFT code", "known_error": "In our tests on 21 metals, its reflectance near 633 nm missed the measured one by 4 percentage points in the median, but by 19 to 28 in copper, TiN and AuAl₂, and in an earlier test by 38 in VN."}, "notes": ["The spectrum is that of independent particles, without local fields or spin–orbit coupling. The free electrons' damping isn't calculated, but taken as 0.1 eV. The transitions between bands are smeared by 0.1 eV, and their lifetimes, which would smooth peaks and dips, are left out.", "A reflectance is a flat surface's at normal incidence, and the colour is that of its mirror reflection in daylight. They and ε are means over polarisations. The film is free-standing and has that mean ε, and the sunlight is AM1.5G. The sphere is far smaller than the wavelength, and a value for a range is a mean over photon energy. The dip is the lowest clear local minimum from 390 to 750 nm, and its place is only rough.", "These are the figures of the magnetic order that is given, and can change much with that order. The plasma energy and colour can be far off if the moments are false. The 4f electrons of Nd are held in the core, so every transition from or to them is missing.", "The lowest plasmon is taken as the first energy at which ε₁ rises through zero with an ε₂ under 2, or under 5 if that zero is sharp. The strongest peak of energy loss can lie far higher. Over 8 eV ε₁ often grazes zero, so the plasmon can be many eV wide, and another zero could have counted. Its energy hasn't been tested against measurement.", "The remaining notes are on the crystal's structure and ground state.", "Nd is calculated as trivalent, with its 4f electrons held in the core, so their moment and levels are left out. Its PAW file is pslibrary's, regenerated with an added f projector that was set by agreement with VASP.", "The ground state's values with spin–orbit coupling are our DFT code's without it, plus the changes that VASP finds in r²SCAN, since our DFT code can't add it with our PAW files that hold 4f electrons in the core.", "r²SCAN can give a metal moments that are too large, or that the real one lacks, and can choose the wrong order."], "values": {"unscreened_plasma_energy_of_free_electrons_eV": 2.77, "least_unscreened_plasma_energy_over_polarisations_eV": 2.67, "polarisation_of_plasmon_and_onset": "none, as they are those of the mean ε", "lowest_plasmon_eV": 11.42, "interband_onset_eV": null, "reflectance_percent": {"450 nm": 43, "550 nm": 50, "633 nm": 49, "650 nm": 49}, "permittivity_at_633_nm": {"ε1": 2.6, "ε2": 18}, "dip_in_reflectance": {"wavelength_nm": 440, "reflectance_percent": 42}, "interband_ε2": {"0.5 eV": 34, "0.75 eV": 34, "1 eV": 27, "1.25 eV": 28, "1.5 eV": 22, "2 eV": 17, "3 eV": 14, "5 eV": 4.8}, "colour_CIELAB": {"L*": 76, "a*": -3, "b*": 5, "C*": 6}, "sunlight_absorbed_by_an_opaque_piece_percent": 47, "daylight_through_a_10_nm_film_percent": 26, "width_of_hyperbolic_range_eV": 0.0, "absorption_of_a_small_sphere_in_water_um2_per_um3": {"400 to 700 nm": 16, "700 to 1350 nm": 5.8}, "mean_interband_ε2_from_800_to_2500_nm": 29}, "structure": {"cell": {"a": 5.562, "c": 6.947}, "sites": [["Nd", "2a", 0, 0, 0], ["Nd", "2c", "1/3", "2/3", 0.25], ["Tl", "2d", "1/3", "2/3", 0.75]], "relaxed_in": "r²SCAN", "starting_structure": "a measured one from the Crystallography Open Database"}, "ground_state": {"method": "r²SCAN", "program": "our DFT code", "energy_above_hull_meV_per_atom": 9, "magnetic_order_without_4f_moments": "ferromagnetic"}, "notes_on_the_results": {"notes": ["The free electrons' plasma energy is 2.77 eV (2.7 across c and 2.9 along c). The mean ε₁ first rises through zero at 0.56 eV, but with an ε₂ of 40 that is too damped to count as a plasmon. The lowest zero that is sharp, or has little loss, is the plasmon at 11.42 eV.", "Up to 8 eV, the mean ε₂ of the transitions between bands has a local peak of 15 at 3.5 eV. It is already over 1 at 0.3 eV, the lowest energy that is looked at, so no onset is given. A clear window, in which it stays under 1 just above the plasmon, is looked for only where the plasmon lies under 5 eV.", "Between 0.5 and 5 eV, a small sphere of it in water absorbs with its most prominent peak at 2.76 eV, where its cross-section for each volume is 22 μm² per μm³ and ε is −0.10 + 9.1i for the polarisation that absorbs most. By 5 eV that cross-section has risen further, to 109. The sphere's plasmon needs ε₁ near −3.5 and a small ε₂.", "From 0.51 eV to 1.06 eV, ε₁ is negative for one polarisation and positive for another, and that is the widest of several such stretches. But to count as hyperbolic it has to be larger in size than ε₂ in both, and no such range is 0.05 eV wide. Within that stretch it comes nearest at 0.85 eV, where ε is 8.8 + 30i across c and −8.9 + 31i along c."]}, "run_times": {"this_property": ["Our DFT code, r²SCAN single point with independent-particle optics (6 atoms, 700 k-points, 71 empty bands, spin-polarised): 33 min on 4 vCPUs (AMD EPYC)."]}}